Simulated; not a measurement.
{"material": "amorphous SiO₂/largely crystalline HfO₂ with an oxide layer of 50% La and 50% Lu", "family": "dipole layers between amorphous silica and largely crystalline hafnia", "design": {"dopant": "La", "codopant": "Lu", "share": 50}, "added_cations_1e14_per_cm2": {"La": 3.63, "Lu": 3.63}, "method": "Learned potentials made this structure. NEP89 quenched the two films, and PET-MAD relaxed them, and then, with every mass set to 25 u, melted the middle of the stack at 5000 K, held it at 3200 K for 4.5 ps, cooled it to 1400 K in 9 ps and then to 100 K, and relaxed it. r²SCAN at 500 eV (PAW, Γ point, dipole correction) then relaxed it for up to 12 steps, towards 0.12 eV/Å. Atoms tagged 0 stayed where the potentials put them, and those tagged 2 moved as one body. The undoped stacks' and crystalline oxides' values were calculated beforehand in the DFT code, with the same PAW files. A threshold shift is the vacuum step of a blank, which is the same stack with a layer of HfO₂, less this stack's.", "check_against_measurements": "This method missed its check: for six elements, differences between mean shifts were 0.32 V off, where 0.25 was allowed and predicting no change gives 0.44. That supports a large change's direction, and not its size. The other quantities are unchecked. No measured shift was compared for Lu.", "limits": "There is no silicon channel, gate metal or fixed charge, and the layer was put at the interface by hand. The potentials have no explicit long-range electrostatics. PET-MAD's energies favour large dipoles more than r²SCAN's do, so it probably exaggerates differences between layers. The slab's free faces can set its gap. The melt's height is fixed by an assumed volume for each oxide, which the added thickness mostly repeats.", "note": "This is one small glass. Its step scatters from glass to glass by 0.6 to 1.2 V, depending on the layer, so only the mean of many is a prediction. A state's shares are as the DFT code divides it among the atoms, and another division would give other shares.", "zero_of_the_shifts": "The blank only adds HfO₂ to HfO₂, which should shift nothing, yet its vacuum step lies 0.26 ± 0.05 V from that of the stack with no layer, for an unknown cause. So the zero of these shifts is unsure by about that much, and those from the blank were mostly more negative than the measured ones.", "threshold_shift_of_all_cells_V": {"mean": -0.413, "standard_error": 0.068, "cells": 128, "mean_from_the_stack_with_no_layer": -0.148}, "r2SCAN": {"vacuum_step_hafnia_less_silica_eV": -1.785, "slab_gap_eV": 4.248, "highest_filled_state_shares": {"O": 0.94, "Si": 0.02, "Hf": 0.0, "La": 0.01, "Lu": 0.02}, "lowest_empty_state_shares": {"O": 0.4, "Si": 0.0, "Hf": 0.59, "La": 0.0, "Lu": 0.0}, "threshold_shift_V": 0.758, "largest_force_left_eV_per_angstrom": 0.192, "dopants": {"La": {"effective_coordination_number": 5.52, "oxygen_bond_angstrom": 2.42, "share_of_its_oxygens_on_Si": 0.45, "share_of_its_oxygens_on_Hf": 0.64}, "Lu": {"effective_coordination_number": 4.96, "oxygen_bond_angstrom": 2.174, "share_of_its_oxygens_on_Si": 0.45, "share_of_its_oxygens_on_Hf": 0.6}}, "Si_O_Si_bridges": 41, "oxygens_on_one_Si": 14, "O_O_bonds": 0}, "structure_from_the_learned_potentials": {"cell_angstrom": [10.5, 10.5, 29.0], "elements": "O Si O Si O O O O O O Si O Si O O O O Si O Si O O O Si O O Si O O O O Si Si Si O O Si O Si O O O O O O O Si Si Si O Si O Si Si O Si O O O O Si O Si Si O O O O O O Si O O Hf O O O O O O O Hf O O Hf O O Hf Hf Hf Hf O O O O O Hf O O O O O Hf O Hf Hf Hf O Hf O Hf Hf O O O Hf O Hf Hf O O O O Hf O O O O O O Hf O O Hf O O Hf O O Hf Hf O O O La O O O Lu O O Lu Lu O O O Lu O La O La O O La", "tags": "10001100010110110101101110011001111100011100111000100111100001000000010011211212221112221112221121211221212112211211211221221222211222112112221111111111111111111111", "positions_angstrom": [[0.903, 3.163, 10.426], [8.499, 0.38, 6.434], [6.005, 5.307, 8.026], [9.253, 5.872, 6.969], [7.762, 2.054, 12.016], [6.938, 3.739, 10.001], [2.183, 1.842, 8.215], [8.112, 10.235, 7.877], [0.698, 2.908, 6.294], [6.251, 9.035, 9.399], [9.8, 2.844, 7.142], [9.767, 8.54, 17.14], [0.997, 1.932, 9.359], [5.594, 0.103, 7.408], [2.824, 2.951, 12.023], [9.362, 0.488, 10.957], [1.512, 9.627, 7.883], [6.768, 8.464, 10.817], [10.091, 1.973, 8.478], [9.474, 7.344, 9.754], [4.376, 4.039, 9.862], [7.318, 10.379, 5.422], [6.912, 1.021, 9.731], [4.096, 3.806, 11.489], [7.185, 9.869, 11.691], [7.854, 5.862, 6.137], [1.434, 7.113, 6.12], [10.189, 8.829, 9.802], [2.689, 8.178, 9.848], [1.994, 0.681, 5.854], [9.397, 4.352, 7.508], [3.161, 10.098, 14.667], [0.145, 10.028, 10.774], [1.212, 3.441, 12.051], [5.713, 7.805, 11.795], [2.924, 1.194, 15.087], [5.011, 2.874, 6.219], [5.503, 6.865, 5.919], [4.252, 7.87, 5.927], [10.474, 6.372, 10.506], [3.87, 9.862, 13.268], [1.223, 0.555, 10.191], [9.069, 6.907, 8.232], [4.816, 9.271, 5.211], [8.06, 7.534, 10.583], [4.128, 5.228, 12.293], [6.875, 3.412, 11.61], [2.5, 8.381, 8.275], [2.096, 2.129, 6.61], [8.59, 2.023, 6.412], [2.986, 1.642, 16.639], [5.71, 4.23, 5.638], [5.738, 3.947, 8.902], [0.251, 9.348, 13.85], [7.332, 4.595, 12.553], [7.809, 0.737, 11.044], [0.658, 9.399, 12.203], [1.685, 7.072, 7.739], [0.053, 6.23, 6.001], [9.991, 10.393, 6.128], [1.025, 9.971, 6.353], [5.374, 2.908, 11.969], [6.66, 10.376, 8.59], [6.28, 5.552, 6.425], [3.852, 8.416, 7.394], [5.303, 1.534, 5.337], [3.381, 3.003, 6.185], [5.571, 2.79, 7.764], [1.128, 8.597, 5.525], [0.201, 2.66, 13.038], [5.718, 0.02, 5.784], [2.946, 6.941, 5.434], [3.193, 5.238, 18.052], [6.355, 2.087, 16.345], [6.48, 9.214, 21.969], [8.234, 5.371, 20.1], [1.112, 5.393, 19.982], [6.477, 3.968, 21.971], [8.372, 2.485, 20.041], [8.23, 3.641, 23.782], [8.23, 8.893, 23.782], [4.728, 5.082, 22.264], [1.296, 5.475, 16.116], [1.272, 0.244, 20.13], [10.187, 1.811, 19.625], [9.978, 9.216, 21.966], [1.236, 1.199, 23.729], [8.228, 10.33, 22.256], [1.245, 4.419, 18.062], [2.992, 1.406, 19.69], [8.398, 4.269, 17.562], [9.982, 1.241, 21.775], [4.73, 1.199, 23.728], [2.976, 3.969, 21.971], [9.758, 0.401, 18.281], [10.048, 3.197, 18.024], [4.73, 10.329, 22.257], [4.618, 2.708, 19.595], [1.227, 3.639, 23.789], [8.246, 7.863, 19.356], [4.957, 6.1, 15.014], [6.479, 6.492, 21.779], [2.978, 7.745, 23.361], [6.608, 8.6, 16.969], [2.978, 2.492, 23.356], [6.594, 6.668, 19.724], [9.979, 2.495, 23.357], [7.044, 7.544, 14.308], [6.535, 6.785, 16.058], [1.224, 8.892, 23.783], [1.229, 5.08, 22.264], [9.944, 6.666, 19.713], [9.682, 0.003, 14.188], [2.981, 1.246, 21.769], [0.835, 8.044, 19.536], [4.902, 4.238, 18.326], [4.725, 3.639, 23.785], [8.245, 9.532, 18.205], [4.859, 9.604, 17.828], [9.982, 3.964, 21.97], [8.222, 1.202, 23.726], [8.251, 5.72, 16.047], [1.235, 6.452, 23.733], [1.228, 10.332, 22.256], [7.882, 10.392, 20.082], [2.983, 6.495, 21.777], [2.977, 9.22, 21.974], [9.978, 6.491, 21.779], [8.231, 6.451, 23.734], [8.213, 2.989, 15.976], [6.67, 1.562, 19.691], [6.477, 1.242, 21.77], [4.73, 8.889, 23.782], [6.48, 7.743, 23.361], [6.767, 3.114, 18.189], [2.417, 3.142, 16.728], [9.979, 7.748, 23.358], [4.95, 5.404, 20.094], [3.04, 8.842, 17.994], [6.477, 2.494, 23.354], [8.231, 5.081, 22.262], [4.729, 6.449, 23.738], [4.674, 0.117, 19.845], [9.988, 5.693, 17.949], [1.788, 7.033, 11.579], [6.442, 5.666, 17.914], [5.075, 3.645, 16.26], [2.161, 0.85, 17.779], [8.987, 1.967, 14.079], [4.288, 9.527, 15.746], [6.857, 1.148, 14.673], [5.969, 6.126, 13.027], [0.981, 9.563, 18.104], [6.771, 0.517, 17.823], [1.555, 2.841, 19.524], [5.294, 8.076, 19.17], [10.113, 6.811, 15.907], [4.495, 1.261, 17.179], [6.057, 9.609, 13.907], [10.38, 7.803, 14.07], [3.047, 7.112, 19.526], [1.644, 9.497, 14.76], [1.395, 4.96, 12.604], [3.058, 4.654, 14.933]]}, "structure_after_r2SCAN": {"cell_angstrom": [10.5, 10.5, 29.0], "elements": "O Si O Si O O O O O O Si O Si O O O O Si O Si O O O Si O O Si O O O O Si Si Si O O Si O Si O O O O O O O Si Si Si O Si O Si Si O Si O O O O Si O Si Si O O O O O O Si O O Hf O O O O O O O Hf O O Hf O O Hf Hf Hf Hf O O O O O Hf O O O O O Hf O Hf Hf Hf O Hf O Hf Hf O O O Hf O Hf Hf O O O O Hf O O O O O O Hf O O Hf O O Hf O O Hf Hf O O O La O O O Lu O O Lu Lu O O O Lu O La O La O O La", "tags": "10001100010110110101101110011001111100011100111000100111100001000000010011211212221112221112221121211221212112211211211221221222211222112112221111111111111111111111", "positions_angstrom": [[0.909, 3.162, 10.393], [8.499, 0.38, 6.434], [6.005, 5.307, 8.026], [9.253, 5.872, 6.969], [7.748, 1.967, 11.964], [6.946, 3.708, 9.97], [2.183, 1.842, 8.215], [8.112, 10.235, 7.877], [0.698, 2.908, 6.294], [6.31, 8.98, 9.321], [9.8, 2.844, 7.142], [9.548, 8.209, 16.53], [0.997, 1.927, 9.337], [5.594, 0.103, 7.408], [2.832, 2.895, 11.99], [9.38, 0.457, 10.955], [1.512, 9.627, 7.883], [6.828, 8.39, 10.719], [10.091, 1.973, 8.478], [9.532, 7.304, 9.744], [4.356, 3.989, 9.804], [7.318, 10.379, 5.422], [6.883, 0.993, 9.745], [4.08, 3.756, 11.411], [7.227, 9.764, 11.631], [7.854, 5.862, 6.137], [1.434, 7.113, 6.12], [10.174, 8.82, 9.788], [2.697, 8.218, 9.844], [1.994, 0.681, 5.854], [9.397, 4.352, 7.508], [3.043, 9.772, 14.433], [0.177, 10.014, 10.732], [1.201, 3.368, 12.014], [5.715, 7.739, 11.64], [2.931, 0.914, 14.616], [5.011, 2.874, 6.219], [5.503, 6.865, 5.919], [4.252, 7.87, 5.927], [10.575, 6.361, 10.46], [3.577, 9.18, 13.073], [1.235, 0.556, 10.162], [9.069, 6.907, 8.232], [4.816, 9.271, 5.211], [8.104, 7.432, 10.574], [4.094, 5.214, 12.139], [6.911, 3.335, 11.561], [2.5, 8.381, 8.275], [2.096, 2.129, 6.61], [8.59, 2.023, 6.412], [2.787, 1.505, 16.125], [5.71, 4.23, 5.638], [5.738, 3.947, 8.902], [0.204, 9.156, 13.703], [7.46, 4.485, 12.485], [7.819, 0.652, 11.011], [0.749, 9.45, 12.156], [1.685, 7.072, 7.739], [0.053, 6.23, 6.001], [9.991, 10.393, 6.128], [1.025, 9.971, 6.353], [5.383, 2.927, 11.942], [6.66, 10.376, 8.59], [6.28, 5.552, 6.425], [3.852, 8.416, 7.394], [5.303, 1.534, 5.337], [3.381, 3.003, 6.185], [5.571, 2.79, 7.764], [1.128, 8.597, 5.525], [0.2, 2.517, 12.952], [5.718, 0.02, 5.784], [2.946, 6.941, 5.434], [3.141, 5.091, 17.512], [6.197, 1.915, 15.894], [6.465, 9.068, 21.417], [8.173, 5.156, 19.533], [1.09, 5.248, 19.469], [6.462, 3.821, 21.418], [8.438, 2.378, 19.151], [8.215, 3.495, 23.229], [8.214, 8.747, 23.23], [4.712, 4.936, 21.712], [1.224, 5.446, 15.746], [1.245, 0.067, 19.597], [10.286, 1.519, 18.976], [9.963, 9.069, 21.413], [1.221, 1.053, 23.176], [8.213, 10.184, 21.703], [1.213, 4.269, 17.542], [2.978, 1.134, 19.065], [8.42, 3.841, 17.386], [9.966, 1.095, 21.222], [4.715, 1.053, 23.176], [2.961, 3.822, 21.419], [9.731, 0.11, 17.653], [10.183, 2.894, 17.385], [4.715, 10.183, 21.704], [4.553, 2.529, 19.231], [1.212, 3.493, 23.236], [8.186, 7.69, 18.885], [4.985, 6.129, 14.662], [6.464, 6.346, 21.227], [2.963, 7.599, 22.808], [6.583, 8.431, 16.51], [2.963, 2.346, 22.804], [6.537, 6.491, 19.216], [9.964, 2.349, 22.804], [7.276, 7.299, 14.027], [6.582, 6.538, 15.743], [1.209, 8.746, 23.23], [1.214, 4.934, 21.711], [9.905, 6.5, 19.163], [9.59, -0.267, 14.094], [2.966, 1.099, 21.216], [0.738, 7.854, 18.751], [4.782, 4.038, 17.921], [4.709, 3.493, 23.232], [8.193, 9.316, 17.679], [4.88, 9.462, 17.488], [9.967, 3.818, 21.417], [8.206, 1.056, 23.174], [8.121, 5.263, 15.743], [1.22, 6.306, 23.18], [1.212, 10.185, 21.703], [7.917, 10.295, 19.546], [2.968, 6.349, 21.224], [2.962, 9.074, 21.422], [9.963, 6.345, 21.226], [8.215, 6.305, 23.182], [8.108, 2.601, 15.725], [6.606, 1.407, 19.18], [6.462, 1.096, 21.218], [4.715, 8.743, 23.23], [6.464, 7.597, 22.808], [6.552, 2.934, 17.739], [2.278, 3.019, 16.101], [9.964, 7.601, 22.806], [4.86, 5.25, 19.612], [2.992, 9.007, 17.79], [6.462, 2.348, 22.802], [8.216, 4.935, 21.709], [4.714, 6.302, 23.186], [4.781, -0.022, 19.418], [9.898, 5.391, 17.503], [1.886, 7.029, 11.585], [6.245, 5.486, 17.497], [4.961, 3.476, 15.759], [1.795, 0.769, 17.149], [8.973, 1.726, 13.923], [4.225, 9.347, 15.494], [6.698, 0.868, 14.298], [6.064, 6.012, 12.761], [0.9, 9.311, 17.21], [6.636, 0.335, 17.348], [1.621, 2.641, 18.983], [5.221, 7.894, 18.711], [9.887, 6.43, 15.358], [4.206, 1.184, 16.935], [5.962, 9.262, 13.745], [10.505, 7.568, 13.654], [2.954, 6.984, 18.998], [1.492, 9.3, 14.832], [1.38, 4.867, 12.607], [3.063, 4.679, 14.585]]}, "run_times": ["melt and quench of 2 cells with the learned potential PET-MAD, 64 runs (164 atoms): 2,017 to 5,329 s each on 4 vCPUs (AMD EPYC, Intel Xeon).", "r²SCAN relaxation, 128 runs (164 atoms): 129 to 757 s each on 16 vCPUs (AMD EPYC, Intel Xeon).", "HSE06 single point, 4 runs (164 atoms): 446 to 732 s each on 16 vCPUs (AMD EPYC, Intel Xeon)."]}